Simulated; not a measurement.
{"series": "CCH2CHC* → CCHCHC* + H*, on the clean faces of conductors", "what_changes": "the face", "about": "These values are gathered from the members' own records, and the series may have further members that aren't given here. A pair of members is compared in the methods that have both. The methods disagree on it if two put it in opposite orders, each by more than any stated margin, and it's otherwise too close to tell if one is within that margin. Signs are counted likewise. A percentage is null where the mean size is within the margin. Agreement between methods doesn't show that they're right.", "quantities": [{"quantity": "the reaction's energy, in eV", "methods_and_checks": ["Plane-wave PAW DFT. rev-vdW-DF2 made the structures and vibrations, from starts that learned potentials proposed, and r²SCAN+rVV10, optB88-vdW and RPBE are single points on those structures. optB88-vdW is close kin to rev-vdW-DF2, so their agreement shows little, and RPBE has no dispersion, so it binds large fragments too weakly. A star marks what is adsorbed. Each fragment is alone in its cell on a clean face, where a film that grows is crowded and rough. Energies are electronic, with no zero-point energy unless they say so. Against 9 binding energies of H, O and small molecules on Ru, Rh and Ir, derived from measurements, the mean absolute error was 0.33 eV (29% of the mean size) in rev-vdW-DF2, 0.49 (43%) in r²SCAN+rVV10, 0.33 (29%) in optB88-vdW and 0.29 (25%) in RPBE. In rev-vdW-DF2, all of them were too strong. RPBE's error is mostly that of NH₃ and two alkanes, which it binds too weakly or not at all. In rev-vdW-DF2, 7 differences between them of over 0.2 eV (0.61 on average) were 25% off, and 100% had the right sign. So rev-vdW-DF2 missed our pass mark (0.2 eV and 25%, with differences under 50% off and 85% right in sign). Trends between faces are barely tested. No measured case had a halogen, a precursor or a large ligand, or was on Mo or a compound."], "members": [{"member": "Ir(111)", "rev-vdW-DF2": -0.14, "r²SCAN+rVV10": -0.23, "optB88-vdW": -0.08, "RPBE": -0.02}, {"member": "Ir(211)", "rev-vdW-DF2": -0.28, "r²SCAN+rVV10": -0.36, "optB88-vdW": -0.15, "RPBE": -0.19}, {"member": "Rh(211)", "rev-vdW-DF2": -0.33, "r²SCAN+rVV10": -0.41, "optB88-vdW": -0.25, "RPBE": -0.19}, {"member": "Ru(0001)", "rev-vdW-DF2": -0.41, "r²SCAN+rVV10": -0.47, "optB88-vdW": -0.33, "RPBE": -0.29}], "agreement": {"margin": 0.05, "all methods but RPBE": {"on_each_member's_sign": {"agree": 4, "disagree": 0}, "on_each_pair's_order": {"agree": 5, "disagree": 0, "too_close_to_tell": 1}}, "all methods": {"on_each_member's_sign": {"agree": 3, "disagree": 0, "too_close_to_tell": 1}, "on_each_pair's_order": {"agree": 5, "disagree": 0, "too_close_to_tell": 1}}, "r²SCAN+rVV10 against rev-vdW-DF2": {"on_each_member's_sign": {"agree": 4, "disagree": 0}, "on_each_pair's_order": {"agree": 5, "disagree": 0, "too_close_to_tell": 1}, "mean_difference": -0.0775, "mean_absolute_difference_as_percent_of_the_mean_size": 26.7, "mean_absolute_difference_in_changes_between_members_as_percent_of_their_mean_size": 10.5}, "optB88-vdW against rev-vdW-DF2": {"on_each_member's_sign": {"agree": 4, "disagree": 0}, "on_each_pair's_order": {"agree": 5, "disagree": 0, "too_close_to_tell": 1}, "mean_difference": 0.0875, "mean_absolute_difference_as_percent_of_the_mean_size": 30.2, "mean_absolute_difference_in_changes_between_members_as_percent_of_their_mean_size": 24.4}, "RPBE against rev-vdW-DF2": {"on_each_member's_sign": {"agree": 3, "disagree": 0, "too_close_to_tell": 1}, "on_each_pair's_order": {"agree": 5, "disagree": 0, "too_close_to_tell": 1}, "mean_difference": 0.118, "mean_absolute_difference_as_percent_of_the_mean_size": 40.5, "mean_absolute_difference_in_changes_between_members_as_percent_of_their_mean_size": 17.4}}}, {"quantity": "the barrier, as the rise from the reactants to the highest of them, the top and the products, in eV", "methods_and_checks": ["Plane-wave PAW DFT. rev-vdW-DF2 made the structures and vibrations, from starts that learned potentials proposed, and r²SCAN+rVV10, optB88-vdW and RPBE are single points on those structures. optB88-vdW is close kin to rev-vdW-DF2, so their agreement shows little, and RPBE has no dispersion, so it binds large fragments too weakly. A star marks what is adsorbed. Each fragment is alone in its cell on a clean face, where a film that grows is crowded and rough. Energies are electronic, with no zero-point energy unless they say so. Against 15 barriers of small molecules on Ru, Rh, Ir and NiAl, derived from measurements (three are those of functionals that match molecular beams, one of them RPBE), the mean absolute error was 0.41 eV (46% of the mean size) in rev-vdW-DF2, 0.50 (55%) in r²SCAN+rVV10, 0.35 (39%) in optB88-vdW and 0.16 (18%) in RPBE. On average rev-vdW-DF2 put the 7 from the gas 0.56 eV (77%) too low, the 5 splittings on the surface 0.29 eV (31%) too low and the 3 recombinations 0.28 eV (22%) too high. In rev-vdW-DF2, 29 differences between them of over 0.2 eV (0.87 on average) were 58% off, and 86% had the right sign. So rev-vdW-DF2 missed our pass mark (0.2 eV and 25%, with differences under 50% off and 85% right in sign). RPBE met it. Trends between faces are barely tested. No measured case had a halogen, a precursor or a large ligand, or was on Mo or a silicide."], "members": [{"member": "Ir(111)", "rev-vdW-DF2": 0.8, "r²SCAN+rVV10": 0.75, "optB88-vdW": 0.9, "RPBE": 0.93}, {"member": "Ir(211)", "rev-vdW-DF2": 0.95, "r²SCAN+rVV10": 0.94, "optB88-vdW": 1.11, "RPBE": 1.2}, {"member": "Rh(211)", "rev-vdW-DF2": 0.63, "r²SCAN+rVV10": 0.62, "optB88-vdW": 0.74, "RPBE": 0.75}, {"member": "Ru(0001)", "rev-vdW-DF2": 0.36, "r²SCAN+rVV10": 0.34, "optB88-vdW": 0.46, "RPBE": 0.48}], "agreement": {"margin": 0.05, "all methods but RPBE": {"on_each_member's_sign": {"agree": 4, "disagree": 0}, "on_each_pair's_order": {"agree": 6, "disagree": 0}}, "all methods": {"on_each_member's_sign": {"agree": 4, "disagree": 0}, "on_each_pair's_order": {"agree": 6, "disagree": 0}}, "r²SCAN+rVV10 against rev-vdW-DF2": {"on_each_member's_sign": {"agree": 4, "disagree": 0}, "on_each_pair's_order": {"agree": 6, "disagree": 0}, "mean_difference": -0.0225, "mean_absolute_difference_as_percent_of_the_mean_size": 3.3, "mean_absolute_difference_in_changes_between_members_as_percent_of_their_mean_size": 6.7}, "optB88-vdW against rev-vdW-DF2": {"on_each_member's_sign": {"agree": 4, "disagree": 0}, "on_each_pair's_order": {"agree": 6, "disagree": 0}, "mean_difference": 0.118, "mean_absolute_difference_as_percent_of_the_mean_size": 17.2, "mean_absolute_difference_in_changes_between_members_as_percent_of_their_mean_size": 9.8}, "RPBE against rev-vdW-DF2": {"on_each_member's_sign": {"agree": 4, "disagree": 0}, "on_each_pair's_order": {"agree": 6, "disagree": 0}, "mean_difference": 0.155, "mean_absolute_difference_as_percent_of_the_mean_size": 22.6, "mean_absolute_difference_in_changes_between_members_as_percent_of_their_mean_size": 20.6}}}]}